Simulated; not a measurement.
{"series": "A molecule breaks one of a surface atom's bonds (the etchant: HF; the proton's relay: H₂O; the surface: Ge(100)-(2×1), with one OH and one H on each dimer, and every OH on the same side of the row; the site: 2; the atom's end groups: (OH); the atom's bonds to the solid: 3; the kind of bond: one to the solid)", "what_changes": "the bond", "about": "These values are gathered from the members' own records, and the series may have further members that aren't given here. A pair of members is compared in the methods that have both. The methods disagree on it if two put it in opposite orders, each by more than any stated margin, and it's otherwise too close to tell if one is within that margin. Signs are counted likewise. A percentage is null where the mean size is within the margin. Agreement between methods doesn't show that they're right.", "quantities": [{"quantity": "the barrier from the lowest earlier minimum on the surface to the saddle, in eV"}, {"quantity": "the largest rise on the whole way from the reactants to the products, any desorption included, in eV"}, {"quantity": "the saddle's energy from the gas, in eV"}, {"quantity": "the adsorption energy, in eV", "methods_and_checks": [{"for": ["to *Ge (a back bond)"], "about": "Plane-wave PAW DFT on slabs in VASP 6.6.1, with no zero-point terms. A learned potential proposed the structures, r²SCAN+rVV10 converged them, and any other method is a single point on those. Where 17 saddles from the same search were set against experiments, mostly for small molecules on silicon and metals, r²SCAN+rVV10's energy from the gas was off by 0.38 eV on average (70% of their mean size), and too low in 16. Against seven measured activation energies of eliminations from silanes, halodisilanes and germanes in the gas, r²SCAN+rVV10 with zero-point terms was off by 0.18 eV on average (8%), and missed our mark on the changes between like reactions (0.28 eV off, or about 100% of their mean size). On those molecules ωB97M-V (7%) and CCSD(T) (5%) met our marks. The highest step of one atom's removal didn't predict the measured activation energies of eight whole etches of Si and SiO₂, and missed our mark. Three of those, all by halogens or their atoms, had a stage for which no path to a stable product was found, and the other five were off by 0.8 eV on average (about 80%). These checks, and any counts of repeated searches, are from calculations in our DFT code, another code. The quickest 26 of 28 steps that were searched afresh in both codes had the same sort of outcome, though in one a search found only a part of the path. Their r²SCAN+rVV10 barriers and other energies differed by a mean 0.018 eV (under 2%), and by at most 0.05 eV but for two reaction energies (0.13 and 0.28 eV), whose searches probably found different products. The other 2 weren't compared. RPBE has no dispersion term, so can put a state that dispersion binds, as it does a large adsorbed molecule, far too high. The methods' agreement is therefore also counted without it."}, {"for": ["to *GeH (a dimer bond)"], "about": "Plane-wave PAW DFT on slabs in VASP 6.6.1, with no zero-point terms. A learned potential proposed the structures, r²SCAN+rVV10 converged them, and any other method is a single point on those. Where 17 saddles from the same search were set against experiments, mostly for small molecules on silicon and metals, r²SCAN+rVV10's energy from the gas was off by 0.38 eV on average (70% of their mean size), and too low in 16. Against seven measured activation energies of eliminations from silanes, halodisilanes and germanes in the gas, r²SCAN+rVV10 with zero-point terms was off by 0.18 eV on average (8%), and missed our mark on the changes between like reactions (0.28 eV off, or about 100% of their mean size). On those molecules ωB97M-V (7%) and CCSD(T) (5%) met our marks. The highest step of one atom's removal didn't predict the measured activation energies of eight whole etches of Si and SiO₂, and missed our mark. Three of those, all by halogens or their atoms, had a stage for which no path to a stable product was found, and the other five were off by 0.8 eV on average (about 80%). These checks, and any counts of repeated searches, are from calculations in our DFT code, another code. The quickest 26 of 28 steps that were searched afresh in both codes had the same sort of outcome, though in one a search found only a part of the path. Their r²SCAN+rVV10 barriers and other energies differed by a mean 0.018 eV (under 2%), and by at most 0.05 eV but for two reaction energies (0.13 and 0.28 eV), whose searches probably found different products. The other 2 weren't compared. RPBE has no dispersion term, so can put a state that dispersion binds, as it does a large adsorbed molecule, far too high. The methods' agreement is therefore also counted without it. A value “on a cluster” is a hybrid's on the slab, corrected to the named method on a cluster that is cut from it, and so isn't independent of that hybrid's."}], "members": [{"member": "to *Ge (a back bond)", "r²SCAN+rVV10": -1.62, "HSE06-D3(BJ)": -1.48, "rev-vdW-DF2": -1.54, "RPBE": -0.77}, {"member": "to *GeH (a dimer bond)", "note": "Its own record lists a doubt.", "r²SCAN+rVV10": -1.62, "HSE06-D3(BJ)": -1.48, "rev-vdW-DF2": -1.55, "RPBE": -0.78, "ωB97M-V on a cluster": -1.43}], "agreement": {"margin": 0.03, "all methods but RPBE and ωB97M-V on a cluster": {"on_each_member's_sign": {"agree": 2, "disagree": 0}, "on_each_pair's_order": {"agree": 0, "disagree": 0, "too_close_to_tell": 1}}, "all methods": {"on_each_member's_sign": {"agree": 2, "disagree": 0}, "on_each_pair's_order": {"agree": 0, "disagree": 0, "too_close_to_tell": 1}}, "HSE06-D3(BJ) against r²SCAN+rVV10": {"on_each_member's_sign": {"agree": 2, "disagree": 0}, "on_each_pair's_order": {"agree": 0, "disagree": 0, "too_close_to_tell": 1}, "mean_difference": 0.14, "mean_absolute_difference_as_percent_of_the_mean_size": 8.6, "mean_absolute_difference_in_changes_between_members_as_percent_of_their_mean_size": null}, "rev-vdW-DF2 against r²SCAN+rVV10": {"on_each_member's_sign": {"agree": 2, "disagree": 0}, "on_each_pair's_order": {"agree": 0, "disagree": 0, "too_close_to_tell": 1}, "mean_difference": 0.075, "mean_absolute_difference_as_percent_of_the_mean_size": 4.6, "mean_absolute_difference_in_changes_between_members_as_percent_of_their_mean_size": null}, "RPBE against r²SCAN+rVV10": {"on_each_member's_sign": {"agree": 2, "disagree": 0}, "on_each_pair's_order": {"agree": 0, "disagree": 0, "too_close_to_tell": 1}, "mean_difference": 0.845, "mean_absolute_difference_as_percent_of_the_mean_size": 52.2, "mean_absolute_difference_in_changes_between_members_as_percent_of_their_mean_size": null}}}, {"quantity": "the reaction energy, in eV", "methods_and_checks": [{"for": ["to *Ge (a back bond)"], "about": "Plane-wave PAW DFT on slabs in VASP 6.6.1, with no zero-point terms. A learned potential proposed the structures, r²SCAN+rVV10 converged them, and any other method is a single point on those. Where 17 saddles from the same search were set against experiments, mostly for small molecules on silicon and metals, r²SCAN+rVV10's energy from the gas was off by 0.38 eV on average (70% of their mean size), and too low in 16. Against seven measured activation energies of eliminations from silanes, halodisilanes and germanes in the gas, r²SCAN+rVV10 with zero-point terms was off by 0.18 eV on average (8%), and missed our mark on the changes between like reactions (0.28 eV off, or about 100% of their mean size). On those molecules ωB97M-V (7%) and CCSD(T) (5%) met our marks. The highest step of one atom's removal didn't predict the measured activation energies of eight whole etches of Si and SiO₂, and missed our mark. Three of those, all by halogens or their atoms, had a stage for which no path to a stable product was found, and the other five were off by 0.8 eV on average (about 80%). These checks, and any counts of repeated searches, are from calculations in our DFT code, another code. The quickest 26 of 28 steps that were searched afresh in both codes had the same sort of outcome, though in one a search found only a part of the path. Their r²SCAN+rVV10 barriers and other energies differed by a mean 0.018 eV (under 2%), and by at most 0.05 eV but for two reaction energies (0.13 and 0.28 eV), whose searches probably found different products. The other 2 weren't compared. RPBE has no dispersion term, so can put a state that dispersion binds, as it does a large adsorbed molecule, far too high. The methods' agreement is therefore also counted without it."}, {"for": ["to *GeH (a dimer bond)"], "about": "Plane-wave PAW DFT on slabs in VASP 6.6.1, with no zero-point terms. A learned potential proposed the structures, r²SCAN+rVV10 converged them, and any other method is a single point on those. Where 17 saddles from the same search were set against experiments, mostly for small molecules on silicon and metals, r²SCAN+rVV10's energy from the gas was off by 0.38 eV on average (70% of their mean size), and too low in 16. Against seven measured activation energies of eliminations from silanes, halodisilanes and germanes in the gas, r²SCAN+rVV10 with zero-point terms was off by 0.18 eV on average (8%), and missed our mark on the changes between like reactions (0.28 eV off, or about 100% of their mean size). On those molecules ωB97M-V (7%) and CCSD(T) (5%) met our marks. The highest step of one atom's removal didn't predict the measured activation energies of eight whole etches of Si and SiO₂, and missed our mark. Three of those, all by halogens or their atoms, had a stage for which no path to a stable product was found, and the other five were off by 0.8 eV on average (about 80%). These checks, and any counts of repeated searches, are from calculations in our DFT code, another code. The quickest 26 of 28 steps that were searched afresh in both codes had the same sort of outcome, though in one a search found only a part of the path. Their r²SCAN+rVV10 barriers and other energies differed by a mean 0.018 eV (under 2%), and by at most 0.05 eV but for two reaction energies (0.13 and 0.28 eV), whose searches probably found different products. The other 2 weren't compared. RPBE has no dispersion term, so can put a state that dispersion binds, as it does a large adsorbed molecule, far too high. The methods' agreement is therefore also counted without it. A value “on a cluster” is a hybrid's on the slab, corrected to the named method on a cluster that is cut from it, and so isn't independent of that hybrid's."}], "members": [{"member": "to *Ge (a back bond)", "note": "It's to the lowest product found, which is at another bond or site than the path. The path's own is -0.05 eV in r²SCAN+rVV10.", "r²SCAN+rVV10": -0.19, "HSE06-D3(BJ)": 0.07, "rev-vdW-DF2": -0.11, "RPBE": 0.31}, {"member": "to *GeH (a dimer bond)", "note": "Its own record lists a doubt. It's to the lowest product found. The path's own is -0.59 eV in r²SCAN+rVV10. ", "r²SCAN+rVV10": -0.65, "HSE06-D3(BJ)": -0.47, "rev-vdW-DF2": -0.53, "RPBE": -0.13}], "agreement": {"margin": 0.03, "all methods but RPBE": {"on_each_member's_sign": {"agree": 1, "disagree": 1}, "on_each_pair's_order": {"agree": 1, "disagree": 0}}, "all methods": {"on_each_member's_sign": {"agree": 1, "disagree": 1}, "on_each_pair's_order": {"agree": 1, "disagree": 0}}, "HSE06-D3(BJ) against r²SCAN+rVV10": {"on_each_member's_sign": {"agree": 1, "disagree": 1}, "on_each_pair's_order": {"agree": 1, "disagree": 0}, "mean_difference": 0.22, "mean_absolute_difference_as_percent_of_the_mean_size": 52.4, "mean_absolute_difference_in_changes_between_members_as_percent_of_their_mean_size": 17.4}, "rev-vdW-DF2 against r²SCAN+rVV10": {"on_each_member's_sign": {"agree": 2, "disagree": 0}, "on_each_pair's_order": {"agree": 1, "disagree": 0}, "mean_difference": 0.1, "mean_absolute_difference_as_percent_of_the_mean_size": 23.8, "mean_absolute_difference_in_changes_between_members_as_percent_of_their_mean_size": 8.7}, "RPBE against r²SCAN+rVV10": {"on_each_member's_sign": {"agree": 1, "disagree": 1}, "on_each_pair's_order": {"agree": 1, "disagree": 0}, "mean_difference": 0.51, "mean_absolute_difference_as_percent_of_the_mean_size": 121.4, "mean_absolute_difference_in_changes_between_members_as_percent_of_their_mean_size": 4.3}}}]}